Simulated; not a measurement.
{"series": "Exchange of Me in AlMe2Cl with a co-reactant, in the gas", "what_changes": "the co-reactant", "about": "These values are gathered from the members' own records, and the series may have further members that aren't given here. A pair of members is compared in the methods that have both. The methods disagree on it if two put it in opposite orders, each by more than any stated margin, and it's otherwise too close to tell if one is within that margin. Signs are counted likewise. A percentage is null where the mean size is within the margin. Agreement between methods doesn't show that they're right.", "quantities": [{"quantity": "the reaction's enthalpy at 298 K, in kJ/mol", "methods_and_checks": ["Single points, in Gaussian bases, on PBE0-D3(BJ) structures, with shared vibrational and spin–orbit terms. CCSD(T) is in a triple-zeta basis, with MP2's correction to quadruple zeta. A member may never have been made. The check that follows covers only the members that are marked as within it. On 30 measured exchange enthalpies (nearly all the mean, per ligand, of replacing all of a centre's halides, methyls or hydrides with HF or water), ωB97M-V is off by a mean of 5 kJ/mol (11%), and passes the marks that were set beforehand."], "members": [{"member": "HF, which leaves F on the centre and gives H–Me", "note": "It's within the check.", "ωB97M-V": -179.6, "PBE0-D3(BJ)": -172.2, "r²SCAN-D4": -185.7, "ωB97M(2)": -181.0, "CCSD(T)": -184.1}, {"member": "NH3, which leaves NH2 on the centre and gives H–Me", "ωB97M-V": -94.6, "PBE0-D3(BJ)": -90.6, "r²SCAN-D4": -97.8, "ωB97M(2)": -96.2, "CCSD(T)": -98.1}, {"member": "H2O, which leaves OH on the centre and gives H–Me", "ωB97M-V": -137.1, "PBE0-D3(BJ)": -131.1, "r²SCAN-D4": -142.3, "ωB97M(2)": -138.9, "CCSD(T)": -140.8}], "agreement": {"margin": 4.0, "all methods": {"on_each_member's_sign": {"agree": 3, "disagree": 0}, "on_each_pair's_order": {"agree": 3, "disagree": 0}}, "PBE0-D3(BJ) against ωB97M-V": {"on_each_member's_sign": {"agree": 3, "disagree": 0}, "on_each_pair's_order": {"agree": 3, "disagree": 0}, "mean_difference": 5.8, "mean_absolute_difference_as_percent_of_the_mean_size": 4.2, "mean_absolute_difference_in_changes_between_members_as_percent_of_their_mean_size": 4.0}, "r²SCAN-D4 against ωB97M-V": {"on_each_member's_sign": {"agree": 3, "disagree": 0}, "on_each_pair's_order": {"agree": 3, "disagree": 0}, "mean_difference": -4.83, "mean_absolute_difference_as_percent_of_the_mean_size": 3.5, "mean_absolute_difference_in_changes_between_members_as_percent_of_their_mean_size": 3.4}, "ωB97M(2) against ωB97M-V": {"on_each_member's_sign": {"agree": 3, "disagree": 0}, "on_each_pair's_order": {"agree": 3, "disagree": 0}, "mean_difference": -1.6, "mean_absolute_difference_as_percent_of_the_mean_size": 1.2, "mean_absolute_difference_in_changes_between_members_as_percent_of_their_mean_size": 0.5}, "CCSD(T) against ωB97M-V": {"on_each_member's_sign": {"agree": 3, "disagree": 0}, "on_each_pair's_order": {"agree": 3, "disagree": 0}, "mean_difference": -3.9, "mean_absolute_difference_as_percent_of_the_mean_size": 2.8, "mean_absolute_difference_in_changes_between_members_as_percent_of_their_mean_size": 1.2}}}, {"quantity": "the saddle point's enthalpy over the separate reactants at 298 K, in kJ/mol", "methods_and_checks": ["Single points, in Gaussian bases, on PBE0-D3(BJ) structures, with shared vibrational and spin–orbit terms. CCSD(T) is in a triple-zeta basis, with MP2's correction to quadruple zeta. A member may never have been made. The check that follows covers only the members that are marked as within it. A check on 9 measured activation energies (of β-hydride elimination from alkyls of B, Al and Ga, and of the decay of SiH4, Si2H6 and GeH4) missed its marks, as only 5 gave a saddle in PBE0. With ωB97M-V added for such saddles, 9 of the same cases give one, and ωB97M-V is off by a mean of 10 kJ/mol (6.3%), and most on Si2H6, whose saddle lies under its products. Its changes between like molecules are 83% off, and too few are clear for a verdict. Any complex of the two reactants isn't calculated here. Where a Lewis acid meets a base such as NH3 or H2O, the barrier from their complex can be higher by 100 kJ/mol or more."], "members": [{"member": "HF, which leaves F on the centre and gives H–Me", "note": "The saddle lies below the separate reactants, which first bind to each other.", "ωB97M-V": -22.3, "PBE0-D3(BJ)": -27.0, "r²SCAN-D4": -37.3, "ωB97M(2)": -17.1, "CCSD(T)": -16.9}, {"member": "NH3, which leaves NH2 on the centre and gives H–Me", "ωB97M-V": 18.5, "PBE0-D3(BJ)": 4.0, "r²SCAN-D4": -3.3, "ωB97M(2)": 22.0, "CCSD(T)": 20.2}, {"member": "H2O, which leaves OH on the centre and gives H–Me", "note": "The saddle lies below the separate reactants, which first bind to each other.", "ωB97M-V": -12.4, "PBE0-D3(BJ)": -21.9, "r²SCAN-D4": -32.6, "ωB97M(2)": -8.0, "CCSD(T)": -8.9}], "agreement": {"margin": 4.0, "all methods": {"on_each_member's_sign": {"agree": 2, "disagree": 0, "too_close_to_tell": 1}, "on_each_pair's_order": {"agree": 3, "disagree": 0}}, "PBE0-D3(BJ) against ωB97M-V": {"on_each_member's_sign": {"agree": 2, "disagree": 0, "too_close_to_tell": 1}, "on_each_pair's_order": {"agree": 3, "disagree": 0}, "mean_difference": -9.57, "mean_absolute_difference_as_percent_of_the_mean_size": 53.9, "mean_absolute_difference_in_changes_between_members_as_percent_of_their_mean_size": 24.0}, "r²SCAN-D4 against ωB97M-V": {"on_each_member's_sign": {"agree": 2, "disagree": 0, "too_close_to_tell": 1}, "on_each_pair's_order": {"agree": 3, "disagree": 0}, "mean_difference": -19.0, "mean_absolute_difference_as_percent_of_the_mean_size": 107.1, "mean_absolute_difference_in_changes_between_members_as_percent_of_their_mean_size": 16.7}, "ωB97M(2) against ωB97M-V": {"on_each_member's_sign": {"agree": 3, "disagree": 0}, "on_each_pair's_order": {"agree": 3, "disagree": 0}, "mean_difference": 4.37, "mean_absolute_difference_as_percent_of_the_mean_size": 24.6, "mean_absolute_difference_in_changes_between_members_as_percent_of_their_mean_size": 4.2}, "CCSD(T) against ωB97M-V": {"on_each_member's_sign": {"agree": 3, "disagree": 0}, "on_each_pair's_order": {"agree": 3, "disagree": 0}, "mean_difference": 3.53, "mean_absolute_difference_as_percent_of_the_mean_size": 19.9, "mean_absolute_difference_in_changes_between_members_as_percent_of_their_mean_size": 9.1}}}]}